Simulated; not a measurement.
{"material": "amorphous Ta₂O₅", "defect": "Ga in place of Ta", "method": "These results are calculated by density functional theory, in the hybrid HSE06 unless a key names another functional. The film is modelled by 6 periodic cells, with no surface, which were chosen from 8 for a low energy and a wide gap. First the learned potential PET-MAD-S 1.6 quenched them from the melt at about 70 K/ps, with springs to keep hot anions from pairing. r²SCAN then aged each by keeping whichever of over 100 local disturbances lowered it, and r²SCAN+rVV10 relaxed it to zero stress. Plain r²SCAN then relaxed its atoms once more. Each site is a random Ta atom of a cell. The film only relaxes about the defect, and isn't melted or annealed with it, so an impurity that was there during growth may be bonded otherwise. Our plane-wave PAW DFT code relaxed each charge at fixed volume and spin, first in r²SCAN (500 eV) from distorted starts and from the neighbouring charges' structures, and then in HSE06 (450 eV) from the best of those, at Γ. Spin–orbit coupling and zero-point motion are left out. Charged cells have Kumagai and Oba's correction, and vertical levels that of Gake et al., both in our own code, with the film's dielectric constants from perturbation theory in r²SCAN, at Γ in one to three of its cells.", "known_error": "In our tests, mostly on vacancies, H and main-group guests in oxides and nitrides, a site's thermodynamic level in HSE06 moved by 0.05 eV in VASP at the same structures (root mean square), by 0.2 in a cell four times as large, and by 0.2 with 60% more starts, which moved a mean of six sites by 0.1. Most hardly moved, and a few by 1 eV or more. Those starts moved HSE06's vertical levels by 0.4 eV, and formation energies in both HSE06 and r²SCAN by 0.2, apart from two sites in Si₃N₄. Where we compared them, HSE06's gaps of such cells lay from about 1.5 eV under measured ones (SiO₂ and AlN) to about 1 over (Nb₂O₅), so whether a level near an edge is in a real film's gap isn't settled.", "check_against_measurements": "In HSE06, eleven vertical levels in amorphous oxides were 0.9 eV from measured absorption, photoemission and detrapping energies (root mean square), which misses our bar of 0.6, though an absorption also has the attraction that these leave out. The error in a change was 1.2 eV, against 2.1 for predicting none. HSE06's thermodynamic levels in two silicate glasses failed against redox potentials in melts: under 80% of pairs were in order, and changes were worse than predicting none. A melt compensates each charge and these cells don't, and the errors follow the defect's charge, by about 1 eV for each unit.", "definitions": "A level is the Fermi level at which two relaxed charges are equal in energy, whatever barrier lies between them. A vertical level keeps the atoms of its first charge, and has no attraction between electron and hole. Each method's edges are its own highest filled and lowest empty levels of the same cell with nothing added. They can be tail states, and they and the film's own traps can lie on the miscoordinated atoms that a fast quench leaves. U is the level at which a charge gains an electron less that at which it loses one. It is given only at sites where every carrier is on or beside the defect, and the spin on the Ga changes in both steps with no bond between anions made or broken, so its mean needn't be the difference of the mean levels. A carrier counts as spread if under about half of it lies in a sphere of 15 atoms' volume. So small a cell can't hold a shallow, hydrogen-like state. A state with no unpaired electron is spin-restricted. Each method has its own state of each charge, which is the lowest that it found, except that one with a spread carrier has to be 0.7 eV lower to count, and one with a carrier trapped elsewhere 0.5 eV. Charges that weren't tried can be lower, as the film itself can trap further carriers. A bond is any contact within 0.45 Å of the covalent radii's sum that no third atom bridges at over 80°. Formation energies have the Fermi level at the method's own valence edge, and exchange atoms with α-Ga and bcc Ta. They leave out what the glass itself gained, where undoing the defect shows a gain. If the Ga held all the change, its formal valence would be the charge plus 5. An atom's spin or share is that in its Voronoi cell.", "charges_tried": ["0", "−1", "−2", "−3", "−4"], "site": "4 of 6", "place_angstrom": [6.43, 11.18, 10.41], "bonds_of_the_Ta_that_was_there_in_r2scan": "O at 1.86, O at 1.86, O at 1.91, O at 1.99, O at 2.09 Å", "the_host_cells_atoms_by_number_of_bonds_in_r2scan": {"O": {"2": 60, "3": 15}, "Ta": {"4": 1, "5": 14, "6": 14, "7": 1}}, "structure_before_relaxing_made_from_the_r2scan_host": {"lattice_angstrom": [[11.385, -0.149, 0.019], [-0.15, 11.592, -0.033], [0.018, -0.032, 11.585]], "positions_angstrom": {"O1": [10.08, 2.67, 7.03], "O2": [6.6, 0.81, 3.03], "O3": [1.36, 6.99, 7.25], "O4": [3.78, 0.42, 7.86], "O5": [0.48, 7.33, 9.8], "O6": [8.26, 4.22, 11.68], "O7": [0.49, 2.14, 9.58], "O8": [6.89, 9.37, 9.47], "O9": [7.6, 3.61, 7.08], "O10": [2.51, 10.36, 0.51], "O11": [4.69, 9.65, 7.81], "O12": [7.02, 8.35, 1.96], "O13": [11.04, 9.82, 5.12], "O14": [7.84, -1.3, 3.63], "O15": [6.18, 9.3, 5.57], "O16": [6.3, 3.47, 1.63], "O17": [4.39, 12.11, 4.33], "O18": [3.3, 6.65, 11.03], "O19": [7.62, 5.57, 5.23], "O20": [2.9, 8.93, 9.8], "O21": [3.16, 3.26, 3.51], "O22": [10.96, 4.2, 2.57], "O23": [5.86, 11.61, 6.14], "O24": [5.0, 9.76, 3.15], "O25": [5.49, 5.91, 6.39], "O26": [0.71, 3.21, 4.6], "O27": [2.99, 5.38, 8.45], "O28": [10.39, 6.23, 0.28], "O29": [1.05, 8.03, 0.74], "O30": [7.23, 1.32, 10.94], "O31": [9.91, 0.61, 10.91], "O32": [1.83, 5.92, 3.08], "O33": [3.13, 7.97, 2.15], "O34": [2.7, 1.44, 5.53], "O35": [10.83, 11.57, 8.2], "O36": [8.93, 3.02, 9.53], "O37": [5.44, 6.15, 1.56], "O38": [9.92, 4.56, 5.12], "O39": [10.57, 9.06, 7.38], "O40": [4.81, 8.71, 12.05], "O41": [4.74, -0.13, -0.85], "O42": [8.76, 2.34, 4.22], "O43": [1.4, 4.73, 10.34], "O44": [5.26, 4.44, 10.68], "O45": [5.44, 7.28, 4.06], "O46": [7.19, 8.03, 7.38], "O47": [10.53, 6.99, 5.65], "O48": [8.61, 5.39, 2.57], "O49": [8.7, 2.24, 1.59], "O50": [7.46, 10.57, 0.38], "O51": [10.63, 3.26, 0.09], "O52": [1.69, 3.47, 1.33], "O53": [5.51, 6.9, 9.08], "O54": [4.97, 2.94, 6.67], "O55": [10.93, 4.89, 8.23], "O56": [8.29, 5.77, 8.56], "O57": [1.56, 8.15, 4.63], "O58": [6.59, 11.63, 8.61], "O59": [1.82, 9.71, 7.11], "O60": [1.99, 11.42, 9.68], "O61": [3.05, 2.33, 10.8], "O62": [9.18, 7.98, 10.01], "O63": [1.12, 0.97, 0.16], "O64": [9.67, 8.7, 1.1], "O65": [7.14, 6.5, 11.04], "O66": [0.72, 9.73, 2.76], "O67": [3.63, 1.03, 1.75], "O68": [6.24, 3.42, 4.28], "O69": [1.26, 0.86, 3.19], "O70": [10.63, 0.6, 5.22], "O71": [8.32, 10.63, 6.8], "O72": [10.82, 6.96, 3.08], "O73": [11.19, 9.85, 10.6], "O74": [8.25, 7.74, 4.51], "O75": [9.77, 11.05, 2.4], "Ta76": [10.14, 10.75, 6.67], "Ta77": [4.39, 1.2, 6.33], "Ta78": [9.17, 4.08, 8.09], "Ta79": [6.02, 10.81, 4.24], "Ta80": [3.07, 0.58, 0.01], "Ta81": [1.41, 4.15, 3.03], "Ta82": [7.3, 2.46, 2.95], "Ta83": [11.18, 10.98, 3.55], "Ta84": [1.27, 3.03, 11.06], "Ta85": [6.26, 4.25, 5.96], "Ta86": [4.24, 5.78, 9.75], "Ta87": [8.92, 2.14, 11.29], "Ta88": [6.42, 4.98, 0.48], "Ta89": [9.8, 4.78, 1.17], "Ta90": [3.02, 1.44, 3.56], "Ta91": [1.08, 5.91, 8.8], "Ta92": [5.16, 7.96, 2.25], "Ta93": [10.33, 2.7, 5.2], "Ta94": [8.29, 9.75, 1.81], "Ta95": [1.19, 7.81, 2.8], "Ta96": [0.49, 8.29, 6.22], "Ta97": [10.72, 8.1, 11.14], "Ta98": [2.96, 10.22, 8.42], "Ta99": [6.54, 9.98, 7.49], "Ta100": [7.51, 7.32, 9.38], "Ta101": [2.94, 8.55, 11.71], "Ta102": [0.22, 0.26, 10.04], "Ta103": [6.63, 7.31, 5.51], "Ta104": [9.4, 6.22, 4.26], "Ga105": [6.43, 11.18, 10.41]}}, "gap_in_hse06_ev": 5.05, "gap_in_r2scan_ev": 3.94, "levels": [{"charges": "0/−1", "above_valence_edge_in_hse06_ev": 2.11, "below_conduction_edge_in_hse06_ev": 2.94, "above_valence_edge_in_r2scan_ev": 1.15, "notes_on_hse06": ["Here the spin changes on the atoms beside the Ga, and hardly on the Ga itself."]}, {"charges": "−1/−2", "above_valence_edge_in_hse06_ev": 1.43, "below_conduction_edge_in_hse06_ev": 3.62, "above_valence_edge_in_r2scan_ev": 0.71, "notes_on_hse06": ["Here the spin changes on the atoms beside the Ga, and hardly on the Ga itself."]}, {"charges": "−2/−3", "above_valence_edge_in_hse06_ev": 4.94, "below_conduction_edge_in_hse06_ev": 0.11, "above_valence_edge_in_r2scan_ev": 3.96, "notes_on_hse06": ["Here a carrier lies mainly on the film's atoms beyond the defect's first neighbours at charge −3, in a trap that the film has anyway or that the defect made."]}, {"charges": "−3/−4", "above_valence_edge_in_hse06_ev": 5.12, "below_conduction_edge_in_hse06_ev": -0.07, "notes_on_hse06": ["Here it lies above the conduction edge, so charge −4 is at best metastable.", "Here a carrier lies mainly on the film's atoms beyond the defect's first neighbours at charge −3 and −4, in a trap that the film has anyway or that the defect made."]}, {"charges": "0/−2", "above_valence_edge_in_hse06_ev": 1.77, "below_conduction_edge_in_hse06_ev": 3.28, "above_valence_edge_in_r2scan_ev": 0.93}], "vertical_levels": [{"from_charge": "−1", "to_charge": "−2", "above_valence_edge_in_hse06_ev": 3.35, "below_conduction_edge_in_hse06_ev": 1.7}], "states_in_hse06": [{"charge": "0", "unpaired_electrons": 0, "carriers": "on or beside the defect", "lowest_of_the_charges_tried_at_fermi_levels": "below 1.77 eV", "formation_energy_in_r2scan_ev": 6.89, "bonds_of_the_added_Ga": "O at 1.79, O at 1.81, O at 1.82, O at 1.93 Å", "new_bonds_between_anions": ["O8–O58 at 1.44 Å"], "other_minima": [{"uncorrected_energy_over_this_in_hse06_ev": 1.0, "unpaired_electrons": 2, "carriers": "some trapped elsewhere in the film"}], "unpaired_electrons_tried_in_either_method": [0, 2], "starts": {"HSE06": 3, "r²SCAN": 25}, "largest_force_ev_per_angstrom": 0.018, "relaxed_positions_of_atoms_that_moved_over_0.15_angstrom": {"O8": [6.72, 9.23, 9.34], "O30": [7.23, 1.61, 10.68], "O36": [9.13, 3.18, 9.51], "O38": [9.91, 4.53, 5.31], "O41": [4.72, 0.03, -0.79], "O49": [8.61, 2.09, 1.52], "O50": [7.33, 10.82, 0.57], "O55": [11.06, 4.88, 8.09], "O56": [8.42, 5.75, 8.42], "O58": [7.08, 10.62, 9.27], "O64": [9.59, 8.81, 1.0], "O65": [7.24, 6.36, 10.94], "Ta78": [9.33, 4.03, 7.96], "Ta99": [6.51, 9.8, 7.39], "Ta100": [7.61, 7.16, 9.3], "Ta103": [6.61, 7.2, 5.4], "Ga105": [6.38, 11.54, 10.81]}}, {"charge": "−1", "unpaired_electrons": 1, "carriers": "on or beside the defect", "formation_energy_in_r2scan_ev": 8.04, "correction_included_in_hse06_ev": 0.19, "bonds_of_the_added_Ga": "O at 1.80, O at 1.83, O at 1.84, O at 1.87 Å", "atoms_with_most_spin": [{"atom": "O58", "spin": 0.73, "from_the_added_atom_angstrom": 1.9, "bonds": "Ga at 1.87, Ta at 2.04 Å"}, {"atom": "O8", "spin": 0.26, "from_the_added_atom_angstrom": 2.9, "bonds": "Ta at 1.95, Ta at 2.00 Å"}], "other_minima": [{"uncorrected_energy_over_this_in_hse06_ev": 0.77, "unpaired_electrons": 1}], "unpaired_electrons_tried_in_either_method": [1], "starts": {"HSE06": 3, "r²SCAN": 13}, "largest_force_ev_per_angstrom": 0.041, "relaxed_positions_of_atoms_that_moved_over_0.15_angstrom": {"O8": [6.97, 9.15, 9.26], "O25": [5.45, 5.84, 6.26], "O30": [7.17, 1.69, 10.87], "O36": [9.06, 3.18, 9.51], "O38": [9.91, 4.56, 5.3], "O41": [4.71, 0.03, -0.76], "O46": [7.14, 7.9, 7.25], "O50": [7.36, 10.81, 0.44], "O53": [5.54, 6.74, 8.98], "O56": [8.37, 5.76, 8.4], "O58": [6.82, 11.24, 8.92], "O64": [9.58, 8.8, 1.0], "Ta94": [8.23, 9.87, 1.74], "Ta99": [6.54, 9.82, 7.47], "Ga105": [6.38, 11.57, 10.7]}}, {"charge": "−2", "unpaired_electrons": 0, "lowest_of_the_charges_tried_at_fermi_levels": "above 1.77 eV and below 4.94 eV", "formation_energy_in_r2scan_ev": 8.75, "correction_included_in_hse06_ev": 0.53, "bonds_of_the_added_Ga": "O at 1.81, O at 1.83, O at 1.84, O at 1.88 Å", "unpaired_electrons_tried_in_either_method": [0], "starts": {"HSE06": 3, "r²SCAN": 9}, "largest_force_ev_per_angstrom": 0.017, "relaxed_positions_of_atoms_that_moved_over_0.15_angstrom": {"O8": [6.95, 9.05, 9.36], "O12": [6.97, 8.45, 1.84], "O30": [7.16, 1.69, 10.92], "O36": [9.04, 3.17, 9.53], "O38": [9.93, 4.55, 5.28], "O41": [4.73, 0.03, -0.74], "O46": [7.18, 7.9, 7.28], "O50": [7.35, 10.8, 0.37], "O53": [5.54, 6.63, 8.95], "O56": [8.39, 5.74, 8.39], "O58": [6.63, 11.42, 8.76], "O62": [9.22, 7.8, 9.97], "O64": [9.56, 8.81, 0.98], "Ta94": [8.2, 9.88, 1.69], "Ta99": [6.57, 9.92, 7.65], "Ga105": [6.41, 11.57, 10.56]}}, {"charge": "−3", "unpaired_electrons": 1, "carriers": "some trapped elsewhere in the film", "lowest_of_the_charges_tried_at_fermi_levels": "above 4.94 eV", "formation_energy_in_r2scan_ev": 12.71, "correction_included_in_hse06_ev": 0.8, "bonds_of_the_added_Ga": "O at 1.81, O at 1.83, O at 1.84, O at 1.87 Å", "atoms_with_most_spin": [{"atom": "Ta83", "spin": 0.49, "from_the_added_atom_angstrom": 6.6, "bonds": "O at 1.83, O at 1.93, O at 1.94, O at 1.99, O at 2.15 Å"}], "other_minima": [{"uncorrected_energy_over_this_in_hse06_ev": 0.1, "unpaired_electrons": 1}, {"uncorrected_energy_over_this_in_hse06_ev": 0.11, "unpaired_electrons": 1, "carriers": "some spread over the cell"}], "unpaired_electrons_tried_in_either_method": [1], "starts": {"HSE06": 3, "r²SCAN": 12}, "largest_force_ev_per_angstrom": 0.02, "relaxed_positions_of_atoms_that_moved_over_0.15_angstrom": {"O8": [6.97, 9.03, 9.35], "O12": [6.97, 8.45, 1.85], "O17": [4.31, 11.96, 4.4], "O18": [3.3, 6.7, 10.89], "O30": [7.17, 1.71, 10.88], "O34": [2.81, 1.6, 5.56], "O36": [9.08, 3.16, 9.52], "O41": [4.73, 0.04, -0.76], "O46": [7.18, 7.88, 7.28], "O50": [7.33, 10.81, 0.36], "O53": [5.56, 6.62, 8.96], "O55": [11.05, 4.89, 8.11], "O56": [8.41, 5.73, 8.37], "O58": [6.64, 11.41, 8.76], "O62": [9.23, 7.79, 9.96], "O64": [9.55, 8.81, 0.96], "O69": [1.34, 0.74, 3.31], "Ta78": [9.28, 4.06, 7.98], "Ta94": [8.19, 9.89, 1.68], "Ta99": [6.57, 9.9, 7.66], "Ta100": [7.53, 7.2, 9.28], "Ga105": [6.4, 11.59, 10.55]}}, {"charge": "−4", "unpaired_electrons": 2, "carriers": "some trapped elsewhere in the film", "correction_included_in_hse06_ev": 1.19, "bonds_of_the_added_Ga": "O at 1.81, O at 1.83, O at 1.85, O at 1.86 Å", "atoms_with_most_spin": [{"atom": "Ta83", "spin": 0.51, "from_the_added_atom_angstrom": 6.6, "bonds": "O at 1.83, O at 1.94, O at 1.94, O at 1.98, O at 2.16 Å"}, {"atom": "Ta97", "spin": 0.28, "from_the_added_atom_angstrom": 5.6, "bonds": "O at 1.88, O at 1.92, O at 1.98, O at 1.99, O at 2.06, O at 2.17 Å"}, {"atom": "Ta100", "spin": 0.24, "from_the_added_atom_angstrom": 4.7, "bonds": "O at 1.91, O at 1.92, O at 1.93, O at 1.97, O at 2.09, O at 2.16 Å"}], "other_minima": [{"uncorrected_energy_over_this_in_hse06_ev": 0.62, "unpaired_electrons": 0, "carriers": "on or beside the defect"}], "unpaired_electrons_tried_in_either_method": [0, 2], "starts": {"HSE06": 5, "r²SCAN": 20}, "largest_force_ev_per_angstrom": 0.033, "relaxed_positions_of_atoms_that_moved_over_0.15_angstrom": {"O8": [6.91, 9.04, 9.35], "O12": [6.95, 8.46, 1.86], "O17": [4.3, 11.96, 4.4], "O18": [3.29, 6.7, 10.88], "O30": [7.15, 1.7, 10.88], "O34": [2.8, 1.61, 5.56], "O36": [9.07, 3.15, 9.53], "O41": [4.72, 0.03, -0.77], "O44": [5.18, 4.37, 10.79], "O46": [7.21, 7.9, 7.27], "O50": [7.33, 10.8, 0.34], "O53": [5.55, 6.59, 8.96], "O55": [11.03, 4.91, 8.11], "O56": [8.37, 5.7, 8.39], "O58": [6.64, 11.42, 8.75], "O62": [9.2, 7.79, 9.98], "O64": [9.51, 8.81, 0.95], "O69": [1.33, 0.73, 3.31], "Ta83": [11.04, 11.02, 3.58], "Ta94": [8.2, 9.89, 1.66], "Ta99": [6.57, 9.9, 7.65], "Ga105": [6.4, 11.57, 10.53]}}]}